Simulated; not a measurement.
{"formula": "NaCeAgS3", "space_group": "P2_1/m", "property": "orbital make-up of the electronic states", "method": {"name": "r²SCAN, with Löwdin's projections of the states", "program": "our DFT code", "known_error": "In our tests on 61 crystals, our DFT code and VASP agreed within 0.05 eV on a centre and 1 point on a share nine times in ten, but another choice of orbitals often changes a share by 10 to 60% of itself, and typically moves a centre by 0.1 eV, or by 0.3 for an early metal's d and 0.7 for a metal's p."}, "notes": ["Our DFT code projects the states on free atoms' orbitals, made orthogonal by Löwdin's method, and our own script averages over energy, so counts and shares are approximate.", "A shell's centre is the mean energy of the middle 80% of its filled states, over all its element's atoms, and its marks are the means around their 10% and 90% points. Its count includes its share of the bonds, so a formally empty shell has one too.", "Energies are from the valence-band top, and states are counted down to −12 eV, or −17 for Ce 5d and S 3p. A shell may have gaps between its marks, so its centre is a mean and needn't be a level. Weight in a distant band can pull a mark far out, and the centre too.", "The shares of the highest filled and the lowest empty state are means over any states that are degenerate with them. Those within 0.3 eV can differ, since a flatter band nearby can outweigh that state.", "The rest of the states lies in shells that aren't named, such as most elements' outer s, or in no orbital, as between the atoms. Most metals' empty p shells aren't projected on, so their neighbours' counts and shares take in part of that weight.", "The d shell of Ce is wide enough to take in part of the neighbours' states, so its weight in the filled states can be too high.", "These states are calculated without spin–orbit coupling, which would split Ce 4f.", "The remaining notes are on the crystal's structure and ground state.", "r²SCAN leaves the 4f electron of trivalent Ce at the Fermi level, which can make an insulator a metal. A partly filled 4f shell has several states in r²SCAN, and a calculation can end in one that is up to 0.1 eV per atom above the lowest.", "r²SCAN puts Cu's and Ag's filled d levels too high, so such a compound's gap is typically 0.6 to 1.1 eV too narrow, and can close."], "caution": "The crystal's structure or ground state is in some doubt; see the notes after the results.", "values": {"filled_shells": {"Ag 4d": {"electrons_per_atom": 9.8, "centre_eV": -3.17, "lower_mark_eV": -4.2, "upper_mark_eV": -1.1}, "Ce 5d": {"electrons_per_atom": 2.1, "centre_eV": null, "lower_mark_eV": null, "upper_mark_eV": -1.2}, "Ce 4f": {"electrons_per_atom": 1.0, "centre_eV": -0.99, "lower_mark_eV": -2.3, "upper_mark_eV": -0.2}, "S 3p": {"electrons_per_atom": 4.7, "centre_eV": -1.99, "lower_mark_eV": -3.8, "upper_mark_eV": -0.6}}, "shares_within_0.3_eV_of_the_valence_band_top_percent": {"S 3p": 60, "Ag 4d": 24, "Ce 4f": 11, "Ce 5d": 2, "the rest": 3}, "shares_within_0.3_eV_of_the_conduction_band_bottom_percent": {"Ce 4f": 96, "S 3p": 2, "Ce 5d": 1, "the rest": 1}, "shares_of_the_highest_filled_state_percent": {"S 3p": 63, "Ag 4d": 24, "Ce 4f": 8, "Ce 5d": 4, "the rest": 1}, "shares_of_the_lowest_empty_state_percent": {"Ce 4f": 99}}, "structure": {"cell": {"a": 7.114, "b": 4.13, "c": 9.956, "beta": 100.75}, "sites": [["Na", "2e", 0.1294, 0.25, 0.1659], ["Ag", "2e", 0.8525, 0.25, 0.4378], ["Ce", "2e", 0.3705, 0.25, 0.8189], ["S", "2e", 0.0122, 0.25, 0.6869], ["S", "2e", 0.5107, 0.25, 0.3177], ["S", "2e", 0.7214, 0.25, 0.0084]], "relaxed_in": "r²SCAN", "starting_structure": "a calculated one from the Alexandria database"}, "ground_state": {"method": "r²SCAN", "program": "our DFT code", "energy_above_hull_meV_per_atom": 25, "magnetic_order": "none"}, "notes_on_the_results": {"notes": ["Part of Ce 5d lies far down, among the s bands, which pull its lower mark down to −11.8 eV, and can pull its centre too, which comes out at −3.52 eV, so neither is given as a value.", "The remaining notes are on the crystal's structure and ground state.", "Its Ce comes out tetravalent, with no moment, which is doubtful in a compound without N, O, F or Cl: in our tests Ce was trivalent in all 30 such compounds that had a gap and a measured structure, though most of their formulas ask for that. So the real crystal, if it exists, may have moments on Ce, and then a narrower gap or none, whatever the method's usual error."]}, "run_times": {"this_property": ["Our DFT code, r²SCAN single point with density of states (12 atoms, 105 k-points, 672-point k-mesh for the density of states): 42 s on 16 vCPUs (Intel Xeon)."]}}